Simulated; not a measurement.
{"property": "adsorption energy beyond DFT", "adsorbate": "H2O", "adsorbate_name": "water", "adsorbate_formula": "H2O", "surface": "bare anatase TiO₂(101)", "series": ["Adsorption of the hydrides of C, N, O and F on bare anatase TiO₂(101), changing the element", "Adsorption of the hydrides of group 16 on bare anatase TiO₂(101), changing the element", "Adsorption of water and the alcohols, ROH, on bare anatase TiO₂(101), changing the group R", "Adsorption of OHx on bare anatase TiO₂(101), changing the number of H", "Adsorption of oxidants on bare anatase TiO₂(101), changing the oxidant", "Adsorption of H2O on bare oxides, changing the oxide", "Adsorption of H2O on bare TiO₂ and SrTiO₃, changing the form and face"], "definition": "The energy of the slab with one adsorbate, less those of the relaxed clean slab and the free adsorbate, so that a negative one means binding. It has no zero-point, thermal or spin–orbit term.", "slab": "The slab was cut from the bulk crystal, with 4 corrugated layers, of which the lowest is held. Its back is bare and relaxed. Its cell has 96 O and 48 Ti, and one adsorbate on one side, which is 0.86 per nm².", "structures": "A value beyond DFT is from single points on r²SCAN+rVV10's lattice and structures, and not at its own minimum. The structure with the adsorbate is the lowest found in which it stays whole, from poses that learned potentials proposed. Its O is bonded to 1 Ti of the surface. It donates 2 hydrogen bonds.", "methods": {"RPA": "Exact exchange and the RPA's correlation on PBEsol's orbitals, with PAW, cutoffs of 570 eV for the orbitals and 200 eV for the response, and the DFT code's own corrections for that cutoff and for the mesh. It takes the whole slab, without spin, in a cell 24 Å high, with the Γ point, and the free adsorbate in a box. rSE adds renormalised single excitations.", "the functionals": "Plane-wave PAW DFT, with a dipole correction and Gaussian smearing of 0.01 eV, extrapolated to none. r²SCAN+rVV10 relaxed the slabs at a cutoff of 570 eV with the Γ point. rev-vdW-DF2, RPBE-D3, HSE06-D3 and ωB97M-V are self-consistent single points on those structures, at 510 eV (570 for ωB97M-V). D3 is the dftd3 library's, with zero damping for RPBE and Becke–Johnson damping for HSE06. The free adsorbate is in a box, at Γ. The DFT code's cutoffs are the middle of a smooth edge, and its single points have its search for lower electronic states. The slab's runs have no spin, and that with the adsorbate was tested for a magnetic state."}, "known_errors": {"beyond DFT": "Against 13 measured energies of small molecules on bare TiO₂, RPA+rSE erred by 0.23 eV (29%) on average, nearly all by binding too strongly, which missed our marks; RPA erred by 0.06 eV (8%) on average, which met our marks; r²SCAN+rVV10 erred by 0.14 eV (18%) in the same cases. rSE can overshoot in bonds to a metal with an empty d shell. In 76 adsorptions on covalent faces, mostly weak ones (with a median of 0.4 eV), correcting a cluster to CCSD(T) moved RPA+rSE by 0.03 eV (6%) on average, and the RPA alone lay 0.09 eV (17%) from the result. In tests of convergence alone, a finer mesh or a higher response cutoff moved the RPA by 0.01 eV (1%) on average.", "the functionals": "Against 25 measured energies of small molecules on bare MgO, TiO₂ and ZnO, r²SCAN+rVV10 passed our check. It missed them by 0.12 eV on average (20% of their mean), always binding too strongly, and changes between like cases by 0.08 eV (23%). The other methods' errors in the energies were 9% in rev-vdW-DF2, 17% in RPBE-D3, 24% in HSE06-D3 and 19% in ωB97M-V. In 76 adsorptions of molecules on silicon and, less often, its oxide and nitride, mostly weak ones, the mean differences from our values corrected to CCSD(T) were 8% (0.05 eV) for r²SCAN+rVV10, 10% for rev-vdW-DF2, 12% for ωB97M-V, 15% for RPBE-D3 and 17% for HSE06-D3. In 70 random cases, two searches that were at least as thorough as this one differed by over 0.05 eV in five (by up to 1.2 eV, or about 50%), and in a sixth only one of them found a minimum with the molecule whole. So a lower structure is missed in a few per cent or more. In 25 cases, 1.3 to 2 times the area moved the energy by 0.02 eV on average (1%), and 0.19 at most. In 27 cases on nine crystalline faces, a slab half as thick again moved it by 0.01 eV on average (1%) and 0.08 at most, but on rutile TiO₂(110) the thickness moved it by up to 0.3 eV (12%)."}, "adsorption_energy_eV": {"RPA+rSE": -1.21, "RPA": -0.85, "r²SCAN+rVV10": -1.04, "rev-vdW-DF2": -0.9, "RPBE-D3": -0.85, "HSE06-D3": -0.92, "ωB97M-V": -0.99}, "agreement": "All the methods agree on the sign.", "parts_of_RPA+rSE_eV": {"without_correlation": -0.39, "RPA_correlation": -0.46, "single_excitations": -0.36}, "structure": {"about": "In Å, from the slab's nearest atom, with z along the outward normal.", "cell_ang": [[11.325, 0.0, 0.0], [0.0, 10.247, 0.0], [0.0, 0.0, 30.0]], "adsorbate": ["O 0.00 -1.22 1.89", "H -0.77 -1.82 1.89", "H 0.76 -1.82 1.88"], "nearest_atoms_of_the_slab": ["Ti 0.00 0.00 0.00", "O 1.82 -3.45 0.68", "O -1.82 -3.45 0.68", "O -1.91 -0.49 0.05", "O 1.91 -0.49 0.05", "O 0.00 -1.90 -0.83", "Ti 1.88 -2.30 -0.79", "Ti -1.88 -2.30 -0.79", "O 0.00 1.64 0.77", "O -3.78 -1.93 -0.74"]}, "run_times": ["the RPA on PBEsol's orbitals, in the DFT code, 2 runs (144 to 147 atoms): 59 to 64 s each on one H200.", "the RPA on PBEsol's orbitals, for the free adsorbate, in the DFT code (3 atoms): 14 s on one H200."]}